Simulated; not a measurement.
{"formula": "Ba2Ag2Au3", "space_group": "Cmcm", "property": "electric field gradients and quadrupole couplings", "method": {"name": "r²SCAN", "program": "dft", "known_error": "These runs use's own PAW data, which differ from the ground state's."}, "notes": ["The gradients are for atoms at rest. Vzz is the tensor's principal value of largest size. A coupling is the size of eQVzz/h, for the isotope's tabulated quadrupole moment Q (Stone, IAEA, INDC(NDS)-0833, 2021). A site's number counts its element's sites in the structure's order.", "Spin–orbit coupling is left out, which can move the gradients at and beside Au. In our tests it moved some heavy elements' by next to nothing, and Bi's in Bi₂Se₃ by over half."], "caution": "Some of these results are doubtful; see the notes after them.", "structure": {"cell": {"a": 4.601, "b": 20.601, "c": 7.864}, "sites": [["Ba", "4c", 0, 0.0618, 0.25], ["Ba", "4c", 0, 0.8407, 0.25], ["Ag", "8f", 0, 0.309, 0.5615], ["Au", "4c", 0, 0.2244, 0.25], ["Au", "8f", 0, 0.4382, 0.0681]], "relaxed_in": "r²SCAN", "starting_structure": "a calculated one from the Alexandria database"}, "values": {"sites": {"Ba1": {"Vzz_1e21_V_per_m2": -4.58, "asymmetry": 0.35, "isotope": "137Ba", "quadrupole_coupling_size_MHz": 26.1, "highest_NQR_line_MHz": 13.3}, "Ba2": {"Vzz_1e21_V_per_m2": -5.34, "asymmetry": 0.68, "isotope": "137Ba", "quadrupole_coupling_size_MHz": 30.4, "highest_NQR_line_MHz": 16.4}, "Ag": {"Vzz_1e21_V_per_m2": -0.7, "asymmetry": 0.38}, "Au1": {"Vzz_1e21_V_per_m2": 23.8, "asymmetry": 0.07, "Vzz_axis": "along b", "isotope": "197Au", "quadrupole_coupling_size_MHz": 314, "highest_NQR_line_MHz": 157}, "Au2": {"Vzz_1e21_V_per_m2": 28.5, "asymmetry": 0.51, "Vzz_axis": "along a", "isotope": "197Au", "quadrupole_coupling_size_MHz": 378, "highest_NQR_line_MHz": 197}}}, "ground_state": {"method": "r²SCAN", "program": "dft", "energy_above_hull_meV_per_atom": 30, "magnetic_order": "none"}, "notes_on_the_results": {"notes": ["By Löwdin's projections in the DFT code, Au1's d orbitals hold 9.76 electrons, and dxy + dx²−y² − (dxz + dyz)/2 − dz² is +0.01, with z along the axis of Vzz; Au2's d orbitals hold 9.74 electrons, and dxy + dx²−y² − (dxz + dyz)/2 − dz² is 0.00, with z along the axis of Vzz. These counts move charge from anions to cations, so they compare only between sites with like neighbours, and to about 0.03 electron. A positive imbalance makes Vzz more positive, but uneven p orbitals, which aren't counted, often outweigh it.", "The gradient at Au1 and Au2 is less sure than the known error says. Those of linear gold(I) were 11 to 38% too small, and those of square-planar gold(III) up to 1.9 mm/s off, most of all where the measured one is near zero.", "At Ba1, Ba2 and Ag, a coarser mesh of k-points may change the gradient by up to a quarter, or by 0.04 × 10²¹ V/m² where it is small."]}, "run_times": {"this_property": ["r²SCAN single point with electric field gradients (14 atoms, 600 k-points): 2.2 min on 4 vCPUs (Intel Xeon).", "r²SCAN single point with electric field gradients on a coarser k-mesh as a check (14 atoms, 240 k-points): 63 s on 4 vCPUs (Intel Xeon).", "r²SCAN single point (14 atoms, 240 k-points): 29 s on 16 vCPUs (Intel Xeon).", "Together these used 21 vCPU-minutes."]}}